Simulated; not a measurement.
{"formula": "RbInSnAs2", "space_group": "C2/m", "property": "effective masses", "method": {"name": "r²SCAN+rVV10 without spin–orbit coupling or phonons, as the bare bands' conductivity masses, averaged over each edge's carriers at 300 K", "program": "The DFT code and BoltzTraP2 26.3.1", "known_error": "In our tests against HSE06 with spin–orbit coupling, r²SCAN's mean masses were 8% off for the electrons of 12 semiconductors and 13% off for the holes of nine, which were mostly too light."}, "notes": ["A carrier's mass is the harmonic mean over directions.", "The distance to the next band is the least at one k-point, among the states within 0.1 eV of the edge.", "Coordinates of k are in the reciprocal axes of the conventional cell."], "caution": "The crystal's structure or ground state is in some doubt; see the notes after the results.", "values": {"electron_mass_mₑ": 0.25, "electron_masses_by_direction_mₑ": {"along b": 0.1, "along a": 0.45, "normal to the ab plane": 38}, "electron_density_of_states_mass_mₑ": 0.88, "effective_density_of_conduction_states_at_300_K_per_cm3": 2.1e+19, "conduction_bottom_at": "zone-boundary point k = (1, 0, 0)", "distance_to_the_next_conduction_band_eV": 0.73, "hole_mass_mₑ": 0.22, "hole_masses_by_direction_mₑ": {"along b": 0.091, "at 4° from a": 0.43, "at 4° from the normal to the ab plane": 10}, "hole_density_of_states_mass_mₑ": 0.96, "effective_density_of_valence_states_at_300_K_per_cm3": 2.3e+19, "valence_top_at": "near k = (0.01, 0.17, 0.49)", "distance_to_the_next_valence_band_eV": 0.98}, "structure": {"cell": {"a": 17.392, "b": 4.292, "c": 9.405, "beta": 121.9}, "sites": [["Rb", "4i", 0.1137, 0, 0.0224], ["In", "4i", 0.4006, 0, 0.3404], ["Sn", "4i", 0.1725, 0, 0.4578], ["As", "4i", 0.2037, 0, 0.7711], ["As", "4i", 0.4517, 0, 0.6851]], "relaxed_in": "r²SCAN+rVV10", "starting_structure": "a calculated one from the Alexandria database"}, "ground_state": {"method": "r²SCAN+rVV10", "program": "dft", "energy_above_hull_meV_per_atom": 47, "magnetic_order": "none"}, "notes_on_the_results": {"notes": ["The remaining notes are on the crystal's structure and ground state.", "In r²SCAN+rVV10, a gap as narrow as this crystal's is often half the real one, or less."]}, "run_times": {"this_property": ["r²SCAN+rVV10 single point with band energies, 5 runs (10 atoms, 96 k-points): from 12 s (bands at 58 k-points) to 29 s (bands at 290 k-points) on 16 vCPUs (Intel Xeon), summing to 1.9 min.", "r²SCAN+rVV10 single point with band energies, 2 runs (10 atoms, 96 k-points): 19 s (bands at 1 k-point) and 23 s (bands at 11 k-points) on 4 vCPUs (Intel Xeon).", "BoltzTraP2, band interpolation and Boltzmann transport (10 atoms, 2 bands, 575 irreducible k-points): 27 s on 4 vCPUs (Intel Xeon).", "Together these used 35 vCPU-minutes."]}}